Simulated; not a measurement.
{"title": "CCl₄ breaking its C–Cl bond, on bare Ru(0001)", "sort": "an etchant's dissociation", "process": "chemical etching, by neutral molecules or atoms in a vacuum, with no ions, light or solvent", "equation": "the surface + CCl₄(g) → CCl₃ (on 2 Ru) + Cl (on 3 Ru), where the CCl₃ is held only through its Cl, with no bond from its C to the surface", "notation": "A star marks an atom that is bound to the rest of the solid, a dot a dangling bond, and (g) one molecule or atom in the gas.", "surface": "bare Ru(0001).", "molecules": ["CCl₄, carbon tetrachloride"], "series": [{"series": "A molecule breaks one of its bonds on a bare surface (the surface: bare Ru(0001))", "what_changes": "the etchant", "here": "CCl₄"}, {"series": "A molecule breaks one of its bonds on a bare surface (the etchant: CCl₄)", "what_changes": "the surface and its site", "here": "bare Ru(0001)"}], "method": {"slab": "The slab was cut from the bulk crystal, with 4 atomic layers. The lowest 2 are held at the bulk's places. For this record DFT relaxed all but the 32 held atoms of the slab's 64 (Ru₆₄), in a periodic cell of 10.79 by 10.79 Å at 120° (1.01 nm²) that is 25 Å high.", "dft": "Plane-wave PAW DFT, with a cutoff of 510 eV (around which the plane waves fade out), a 3×3 mesh of k-points shifted from Γ by 0.5 and 0.5 of a step, Gaussian smearing of 0.2 eV and a dipole correction. Each gas is one molecule in a box, at the same cutoff. Structures were converged on r²SCAN+rVV10's own forces, to 0.03 eV/Å unless a doubt says otherwise, by our optimiser, in which a learned potential only chooses the next point. Each energy is then a single point with a search for lower electronic states, magnetic ones included. The values in rev-vdW-DF2 and RPBE are such single points on r²SCAN+rVV10's structures, and not those methods' own minima or saddles. RPBE has no dispersion term, so can put a state that dispersion binds, as it does a large adsorbed molecule, far too high.", "search": "Paths were searched with the potential PET-MAD (PET-MAD-S 1.6, learned from r²SCAN without spin), with D3(BJ) added. From 2 choices of reacting atoms it relaxed 132 poses with the bonds half made, tried to climb from 20 of them to saddles, and drove the bonds from 10 other starts, and found 23 paths, repeats included. The choices were of these sorts: with only Cl drawn to Ru; with Cl drawn to Ru and C to Ru. 4 of the lowest paths were then tried in DFT. The record gives one that runs downhill from the gas if there is one, and otherwise the lowest, preferring those without side reactions. A lower path, or another reaction altogether, may exist. Any barrier between the gas and the path's start wasn't searched for in DFT. Beside those counts, a second search from 38 new starts, with another learned potential, offered DFT no further path. The lowest product was sought from poses of the whole gas, and then by 769 relaxations in another learned potential, with the fragments set down at random sites or as in like cases' products. DFT relaxed 7 of the forms that those searches gave. The times that are listed leave out those searches' runs on the potentials.", "zero_point_terms": "They are harmonic, from the vibrations of 6 atoms at and around the reacting bonds, with all the others held.", "warnings": "The optimiser's points go through the program's interface for dynamics, which can warn of a trajectory's energy whenever the search jumps to an unrelated structure. A real change of electronic state at a given structure shows against its single point, and is then listed as a doubt."}, "known_errors": ["This sort of step hasn't been checked against measurements. Where 17 saddles from the same search were set against experiments, mostly for small molecules on silicon and metals, r²SCAN+rVV10's energy from the gas was off by 0.38 eV on average (70% of their mean size), and too low in 16. In a related check of 14 measured bonds of H, O, Cl and I atoms to metals, r²SCAN+rVV10 overbound by a mean 12% (28% in the four with a halogen), where RPBE erred by 5%.", "In a random 44 steps with a whole barrier, a harder search from another seed moved that by a mean 0.04 eV (3%), and lowered no highest saddle by over 0.05 eV, but in two it found only a barrier 0.3 or 0.5 eV (5 or 48%) higher. Of eight with a partial or stray path, it lowered one by 1.05 eV (75% of those barriers' mean). Of 11 with no barrier, it gave a saddle in one. ", "Energies are electronic ones, extrapolated to no smearing, with no zero-point, thermal or entropy terms and no spin–orbit coupling. They hold for this slab and coverage, and the slab's size wasn't varied for this case."], "reacting_bonds": {"mechanism_searched": "One C–Cl bond parts. The halves were drawn towards open atoms of the surface, but are free to end anywhere, or to part further.", "site_and_mechanism": "with only Cl drawn to Ru", "bonds_to_break": ["Cl66–C65"], "pairs_that_the_search_drew_together": ["Ru49–Cl66"]}, "outcome": "No barrier was found along this path. DFT followed it downhill to the reacted state. It starts 1.60 eV below the reactants apart, with the gas's nearest atom 2.4 Å from one of the surface's. That took a rough scan of the bonds' lengths out of a shallow minimum, which rose by no more than 0.01 eV. The gas can also stay whole, as the adsorbed complex, and the barrier from that is unknown. The lowest product found in which two of the gas's bonds have parted is CCl₂ (on 4 Ru) + 2 Cl (each on 3 Ru). DFT also met a lower product, in which more of the gas's bonds have parted, for a reaction energy of -8.38 eV in r²SCAN+rVV10. The lowest product found with just one bond parted has a fragment upside down or unbound. Bound through its central atom, that fragment parted further as DFT relaxed it.", "values": [{"quantity": "barrier from the path's start to its end", "definition": "No saddle was found, in r²SCAN+rVV10. The other methods didn't test that.", "eV": {"r²SCAN+rVV10": 0.0}}, {"quantity": "adsorption energy", "definition": "The energy of the adsorbed complex less that of the reactants apart. It's negative where the gas binds, before it reacts. Only places near the reacting sites were searched.", "eV": {"r²SCAN+rVV10": -1.63, "rev-vdW-DF2": -1.33, "RPBE": 0.12}, "agreement": "The slab's 2 methods with dispersion agree on the sign, and span 0.30 eV, or 18% of r²SCAN+rVV10's value. RPBE, without dispersion, has the opposite sign to r²SCAN+rVV10.", "zero_point_term_to_add_eV": {"r²SCAN+rVV10": -0.03}}, {"quantity": "reaction energy", "definition": "The energy of the path's end less that of the reactants apart. It's negative where the step releases energy. The product is the minimum in which this path ends, and may not be the lowest.", "eV": {"r²SCAN+rVV10": -2.62, "rev-vdW-DF2": -2.16, "RPBE": -0.83}, "agreement": "The slab's 2 methods with dispersion agree on the sign, and span 0.46 eV, or 18% of r²SCAN+rVV10's value. RPBE, without dispersion, has the same sign as r²SCAN+rVV10.", "zero_point_term_to_add_eV": {"r²SCAN+rVV10": -0.06}}, {"quantity": "reaction energy to the lowest product found", "definition": "The energy of a further splitting, to the lowest product of a separate search over sites and conformers, which a learned potential proposed and DFT relaxed. No path to that product was calculated. This case's series take this value. In it C65 is bonded to Cl67, Cl68, Ru59 and Ru64; Cl66 is bonded to Ru62, Ru61 and Ru57; Cl69 is bonded to Ru50, Ru54 and Ru55.", "eV": {"r²SCAN+rVV10": -6.34, "rev-vdW-DF2": -5.63, "RPBE": -3.83}, "agreement": "The slab's 2 methods with dispersion agree on the sign, and span 0.71 eV, or 11% of r²SCAN+rVV10's value. RPBE, without dispersion, has the same sign as r²SCAN+rVV10."}], "notes": ["DFT's first path had no barrier, and ended on the surface, before anything left, at -2.62 eV from the reactants apart in r²SCAN+rVV10. It then tried the proposed paths whose products the potential put lower. That gave a path whose saddles and end reach -2.58 eV, and whose end, which may be no minimum or may have reacted further, lies at -2.58 eV. It was less sound or not clearly better, so this record gives the first. The first's end lies at -2.62 eV."], "states": {"about": "All of these are r²SCAN+rVV10's, unless a key names another method. An atom's number is its place in the cell, and a bonded neighbour is any atom within about 1.3 times the sum of the covalent radii, which at a saddle can be a mere contact. Energies count from the surface before the step, with any arriving gas far away. Where a molecule has no bound empty level, its LUMO is a state of its box. A d band's centre is taken from 10 eV below the Fermi level to 5 eV above. The dipole is the whole cell's, and is positive where its positive end is on top.", "in_order": [{"state": "the surface before the step", "is": "a minimum", "bonded_neighbours_Å": {"Ru49": "9 Ru at 2.57 to 2.70"}, "bader_charges_e": {"Ru49": -0.06}, "work_function_eV": 5.15, "d_band_centres_from_the_fermi_level_eV": {"Ru49": -1.65}, "dipole_e_Å": 0.02}, {"state": "the arriving gas", "is": "a molecule of CCl₄", "lengths_Å": {"Cl66–C65": 1.77}, "bonded_neighbours_Å": {"C65": "Cl67 1.77, Cl68 1.77, Cl66 1.77, Cl69 1.77", "Cl66": "C65 1.77"}, "bader_charges_e": {"C65": 0.54, "Cl66": -0.13}, "homo_lumo_gap_eV": {"r²SCAN+rVV10": 5.31}}, {"state": "the adsorbed complex", "is": "a minimum off the path, the lowest that was found with the gas whole, which may lie at another site", "energy_eV": -1.63, "lengths_Å": {"Cl66–C65": 1.87, "Cl69–Ru52": 2.39, "Cl68–Ru53": 2.39}, "bonded_neighbours_Å": {"Ru52": "Cl69 2.39, 9 Ru at 2.59 to 2.75", "Ru53": "Cl68 2.39, 9 Ru at 2.59 to 2.75", "C65": "Cl67 1.73, Cl66 1.87, Cl68 1.88, Cl69 1.88", "Cl66": "C65 1.87, Ru49 2.40", "Cl68": "C65 1.88, Ru53 2.39", "Cl69": "C65 1.88, Ru52 2.39"}, "bader_charges_e": {"Ru52": 0.05, "Ru53": 0.05, "C65": 0.37, "Cl66": -0.2, "Cl68": -0.2, "Cl69": -0.2, "sum over the atoms from the gas": -0.35}, "work_function_eV": 4.33, "dipole_e_Å": 0.46, "other_bonds_since_the_reactants": "Ru52–Cl69 and Ru53–Cl68 formed"}, {"state": "the path's start", "is": "a minimum", "energy_eV": -1.6, "lengths_Å": {"Cl66–C65": 1.88, "Ru49–Cl66": 2.39}, "other_bonds_since_the_reactants": "Ru53–Cl68 and Ru54–Cl67 formed"}, {"state": "the path's end", "is": "a minimum", "energy_eV": -2.62, "lengths_Å": {"Cl66–C65": 3.45, "Ru49–Cl66": 2.47}, "bonded_neighbours_Å": {"Ru49": "Cl66 2.47, 9 Ru at 2.57 to 2.75", "C65": "Cl69 1.74, Cl67 2.02, Cl68 2.04", "Cl66": "Ru61 2.46, Ru64 2.46, Ru49 2.47"}, "bader_charges_e": {"Ru49": 0.11, "C65": 0.23, "Cl66": -0.47, "sum over the atoms from the gas": -1.06}, "work_function_eV": 5.11, "dipole_e_Å": 0.02, "other_bonds_since_the_reactants": "Ru53–Cl68, Ru54–Cl67, Ru61–Cl66 and Ru64–Cl66 formed"}]}, "structures": {"about": "Positions in Å of the reacting groups and the atoms that hold them, with the vacuum along +z. The minima and saddles are r²SCAN+rVV10's. The slab is periodic in its plane, so two bonded atoms may be printed a cell apart.", "the path's start": "Ru49 1.31 0.76 12.34; Ru53 4.07 0.76 12.34; Ru54 2.70 3.15 12.34; Ru61 -1.38 0.78 12.30; Ru64 -0.02 -1.58 12.30; C65 2.70 1.55 15.43; Cl66 1.20 0.67 14.73; Cl67 2.69 3.29 14.73; Cl68 4.21 0.70 14.74; Cl69 2.70 1.55 17.15", "the path's end": "Ru49 1.33 0.77 12.30; Ru53 4.07 0.76 12.32; Ru54 2.68 3.15 12.32; Ru61 -1.35 0.78 12.31; Ru64 -0.01 -1.55 12.32; C65 2.78 1.56 15.52; Cl66 -0.02 0.00 14.23; Cl67 2.63 3.39 14.68; Cl68 4.52 0.94 14.65; Cl69 3.22 1.89 17.17"}, "run_times": ["search for the step's paths with the learned potential PET-MAD and D3(BJ) (69 atoms): 1,218 s on 16 vCPUs (AMD EPYC).", "starts for a second search with the learned potential PET-MAD and D3(BJ) (69 atoms): 402 s on 8 vCPUs (AMD EPYC).", "searches for saddles and their ends with a learned potential, and not DFT (69 atoms): 20 s on one shared H100.", "r²SCAN+rVV10 relaxation, with the learned potential PET-MAD choosing the steps, 9 runs (64 to 69 atoms): 142 to 2,090 s each on 16 vCPUs (AMD EPYC, AMD EPYC 9755, Intel Xeon 6975P-C).", "r²SCAN+rVV10 single point, with a search for lower electronic states, 13 runs (64 to 69 atoms): 482 to 2,007 s each on 16 vCPUs (AMD EPYC, AMD EPYC 9755, Intel Xeon 6975P-C, Intel Xeon Platinum 8488C).", "r²SCAN+rVV10 relaxation of a molecule in the DFT code, with the learned potential PET-MAD choosing the steps (5 atoms): 13 s on 8 vCPUs (AMD EPYC).", "r²SCAN+rVV10 single point of a molecule in the DFT code, with a search for lower electronic states (5 atoms): 16 s on 8 vCPUs (AMD EPYC).", "r²SCAN+rVV10 search for saddles and their ends in the DFT code, with the learned potential PET-MAD choosing the steps, 2 runs (69 atoms): 1,073 to 2,187 s each on 16 vCPUs (AMD EPYC).", "rev-vdW-DF2 single point, with a search for lower electronic states, 2 runs (64 to 69 atoms): 295 to 564 s each on 16 vCPUs (AMD EPYC, AMD EPYC 9755).", "RPBE single point, with a search for lower electronic states, 2 runs (64 to 69 atoms): 268 to 468 s each on 16 vCPUs (AMD EPYC, AMD EPYC 9755).", "rev-vdW-DF2 single point of a molecule in the DFT code, with a search for lower electronic states (5 atoms): 15 s on 8 vCPUs (AMD EPYC).", "RPBE single point of a molecule in the DFT code, with a search for lower electronic states (5 atoms): 16 s on 8 vCPUs (Intel Xeon).", "rev-vdW-DF2 single points on 2 structures in the DFT code, with a search for lower electronic states, 2 runs (69 atoms): 494 to 908 s each on 16 vCPUs (AMD EPYC).", "RPBE single points on 2 structures in the DFT code, with a search for lower electronic states, 2 runs (69 atoms): 712 to 714 s each on 16 vCPUs (AMD EPYC, Intel Xeon).", "r²SCAN+rVV10 force constants by finite differences in the DFT code, 5 runs (64 to 69 atoms): 213 to 1,021 s each on 16 vCPUs (AMD EPYC).", "r²SCAN+rVV10 force constants by finite differences in the DFT code (5 atoms): 65 s on 8 vCPUs (AMD EPYC)."]}